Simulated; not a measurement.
{"formula": "Ti2CuAu2", "space_group": "C2/m", "property": "Bader charges", "method": {"name": "r²SCAN, with Bader's analysis of the density", "program": "our DFT code", "known_error": "In our tests on over 100 crystals, our DFT code's and VASP's mean charges of an element differed by 0.01 e in the median, and by about 0.3 e at most, in perchlorates, where our DFT code's match a calculation with all the electrons."}, "notes": ["Sites are numbered by element in the order of the structure's list, and are given only where an element's atoms differ by 0.05 e or more.", "A Bader charge is not an oxidation state: in a salt it's usually smaller, and in an alloy it also counts how the atoms share the space.", "Our own script averages the atoms' charges, and gives any maximum of the density on a bond between two like atoms of a non-metal or metalloid to those atoms.", "Electrons between the atoms, as in an electride, count as an atom's unless the density has a maximum there.", "The values leave out spin–orbit coupling.", "The remaining notes are on the crystal's structure and ground state.", "r²SCAN can give a metal moments that are too large, or that the real one lacks, and can choose the wrong order."], "values": {"mean_charges_e": {"Ti": 1.34, "Cu": -0.31, "Au": -1.18}, "charges_of_unlike_sites_e": {"Ti1": 1.47, "Ti2": 1.21, "Au1": -0.92, "Au2": -1.44}, "mean_basin_volumes_Å3": {"Ti": 10.9, "Cu": 14.1, "Au": 21.7}}, "structure": {"cell": {"a": 9.109, "b": 3.11, "c": 11.366, "beta": 99.29}, "sites": [["Ti", "4i", 0.0534, 0, 0.3511], ["Ti", "4i", 0.1479, 0, 0.0642], ["Cu", "4i", 0.2526, 0, 0.7469], ["Au", "4i", 0.3492, 0, 0.4408], ["Au", "4i", 0.4419, 0, 0.1534]], "relaxed_in": "r²SCAN", "starting_structure": "a calculated one from the Alexandria database"}, "ground_state": {"method": "r²SCAN", "program": "our DFT code", "energy_above_hull_meV_per_atom": 44, "magnetic_order": "antiferromagnetic"}, "run_times": {"this_property": ["Our DFT code, r²SCAN single point with Bader charges (20 atoms, 324 k-points, spin-polarised): 1.9 min on 16 vCPUs (AMD EPYC)."]}}